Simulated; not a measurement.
{"formula": "La2Ni3Cu", "space_group": "Fmmm", "property": "magnetic moments under pressure", "method": {"name": "r²SCAN, from cells of slightly less and more volume with the shape and atoms relaxed, at 0 K", "program": "dft", "known_error": "In our tests of r²SCAN on three strongly magnetic metals, the net moment's fall with pressure was within 12% of the measured one in two of them, but three times too small in YFe₂, and in 29 crystals whose d ln m/d ln V was 1 or more, another meta-GGA found no magnetic order in half, and typically differed by a factor of two in the rest."}, "caution": "The crystal's structure or ground state is in some doubt; see the notes after the results.", "structure": {"cell": {"a": 7.972, "b": 8.245, "c": 14.22}, "sites": [["La", "8f", 0.25, 0.25, 0.25], ["La", "8g", 0.25, 0, 0], ["Ni", "8i", 0, 0, 0.1639], ["Ni", "16m", 0, 0.2459, 0.0822], ["Cu", "8i", 0, 0, 0.3333]], "relaxed_in": "r²SCAN", "starting_structure": "a calculated one from the Alexandria database"}, "values": {"log_moment_slope_with_log_volume": 2.23, "hydrostatic_bulk_modulus_GPa": 85.0}, "ground_state": {"method": "r²SCAN", "program": "dft", "energy_above_hull_meV_per_atom": 21, "magnetic_order": "antiferromagnetic", "kind_of_order_is_decided_in_this_method": false}, "notes_on_the_results": {"notes": ["With 2% less and more volume (steps of 0.02 in ln V), and the shape and atoms relaxed, in the same magnetic order, the pressure changes by +1.76 and −1.63 GPa, which is a bulk modulus of 85.0 GPa. Each 1% of volume changes a by 0.52%, b by 0.25% and c by 0.23%.", "The integral of the spin density's size, which is 0.14 μB per atom, changes by −4.18% when squeezed and by +4.74% when stretched, so d ln m/d ln V is 2.23.", "The remaining notes are on the crystal's structure and ground state.", "The magnetic order is undecided, since the lowest states are too close to rank with confidence. DFT often gives a metal weak moments that the real one lacks, so this one's may not be real."]}, "run_times": {"this_property": ["r²SCAN relaxation in a fixed cell, 6 runs (24 atoms, 192 k-points, spin-polarised): from 58 s (1 step) to 2.9 min (3 steps) on 16 vCPUs (Intel Xeon), summing to 12 min."]}}